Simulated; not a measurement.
{"subject": "Diffusion of one B adatom on Cu(100)", "series": ["Adatoms on Cu(100), in which the adatom changes", "B adatoms on metals' fcc (100) faces, in which the substrate's metal changes"], "substrate": "The cell has Cu₈₀ and one adatom, in 10.07 × 10.07 Å at 90°, and is 22.6 Å high. It was cut from the fcc crystal (a = 3.561 Å in r²SCAN+rVV10), with close-packed rows along x, and its lowest 32 atoms are held. The clean slab was relaxed in each semilocal method, also from one random shake, which found nothing lower by over 0.02 eV. No other reconstruction was tried, whatever the real face does.", "method": {"r²SCAN+rVV10": "Plane-wave PAW in the DFT code, with a cutoff of 450 eV (the middle of a smooth one), 3 × 3 k-points centred on Γ, Gaussian smearing of 0.15 eV extrapolated to zero, and a dipole correction. Sites and saddles were run without spin, unless a test of each found a lower magnetic state. Each site and saddle is converged to 0.03 eV/Å on DFT's own forces, and each saddle's DFT curvature along its path is negative or nearly zero, unless a doubt says otherwise. Forces had an SCF tolerance of 1e-6 eV an atom, which is looser than the default. Each energy had the default, and the program's search for lower electronic states.", "PBEsol": "Converged in the same way at its own lattice constant (+0.1%), with a cutoff of 420 eV. r²SCAN+rVV10's points didn't give its barriers, so it had a search of its own, from those paths.", "RPBE": "Converged in the same way at its own lattice constant (+3.2%), with a cutoff of 420 eV. r²SCAN+rVV10's points didn't give its barriers, so it had a search of its own, from those paths.", "search": "The learned potential PET-MAD-S v1.6.0, corrected to this case's 23 r²SCAN+rVV10 points, proposed the structures. From 5 unlike places it found 1 site and traced 1 path between sites. Exchange with the surface's atoms isn't covered. Every energy here is DFT's, but which sites a saddle joins, and the stability of each point in other directions, rest on that corrected potential.", "left_out": "The energies have no zero-point or thermal part, and no spin–orbit coupling. The cell is neutral, and the surface has no defects but those named."}, "known_errors": ["Against 87 measured barriers on flat faces, mostly of metals, r²SCAN+rVV10's median error is 26% (0.08 eV), more often too high than too low, which misses our mark of 20%. Between cases that share an adatom or a substrate and differ by over 0.1 eV, it has the right order in 169 of 186 pairs, with a mean error of 47% of the mean difference. The measurements have errors too, and those of different laboratories sometimes differ severalfold. On the 67 that all three have, the median errors are 25% in r²SCAN+rVV10, 26% in PBEsol and 19% in RPBE.", "Against 26 measured adsorption energies of metal atoms, nearly all on metals, r²SCAN+rVV10's median error is 26% (0.53 eV; always guessing the measured median gives 15%), and it binds too strongly in 21. That misses our mark of 10%.", "A harder search from other starts, begun on another potential, was made for 24 random cases of this sort. It changed none of 31 barriers by over 0.03 eV, and 2 more had a value in only one of the searches. Rearranged structures are only met by chance, and it met one over 0.1 eV below the usual search's lowest in 1 of those cases. In one its lowest site was 1.6 eV (20%) higher.", "In 15 random cases on flat metals, two more layers with a finer k-mesh and more vacuum changed barriers by a mean of 0.01 eV (2% of their mean size) and at most 0.03 eV, and adsorption energies by a mean of 0.04 eV (1% or less of their mean size) and at most 0.14 eV. In 1 case the larger cell gave no barrier. In one more the two cells' lowest sites were unlike structures, 2.8 eV apart.", "In 11 random cases on flat metals, a wider cell changed barriers by a mean of 0.01 eV (3% of their mean size) and at most 0.07 eV, and adsorption energies by a mean of 0.04 eV (1% of their mean size) and at most 0.11 eV. In one more the two cells' lowest sites were unlike structures, 1.1 eV apart."], "meanings": "An adsorption energy is from the clean slab and the free atom, and is negative where the atom binds. A barrier for hopping is the highest saddle on the lowest route that was found from the adatom's lowest site to a copy of it, less that site's energy. A structure counts as rearranged, and not as a site, if an atom of the slab has left its place, or if the adatom lies over 2 Å below where it would touch the slab from above (by covalent radii).", "doubts": ["Some of these results are doubtful; see the notes after them."], "energies_eV": {"barrier for hopping, in the easiest direction": {"RPBE": 0.492}, "adsorption energy": {"r²SCAN+rVV10": -5.558, "PBEsol": -5.947, "RPBE": -4.987}}, "not_found": ["r²SCAN+rVV10 has no barrier for hopping in the easiest direction, as it didn't converge on a saddle at the top of the path.", "PBEsol has no barrier for hopping in the easiest direction, as it didn't converge on a saddle at the top of the path.", "The adsorption energy in the rearranged structure isn't given in r²SCAN+rVV10, as a structure that it uses has a whole endless row of the surface slid along, which only so small a cell allows."], "agreement_between_methods": ["The adsorption energy spans 0.960 eV among these 3 methods, or 17% of their mean size.", "They agree on the sign of each energy that more than one of them gives."], "rates_per_second": {"about": "At 25, 100, 250 and 400 °C, for crossing one copy of that saddle from the site that its barrier counts from, by transition-state theory with no tunnelling or recrossing. The prefactors haven't been checked against measurements, and an error of 0.1 eV in a barrier changes a rate 49-fold at 25 °C and 5.6-fold at 400 °C.", "hopping, in the easiest direction": {"prefactor": "6.2e12, 7.8e12, 1.1e13, 1.4e13 (assumed to be kT/h, so these rates may be tenfold off or more)", "RPBE": "3.0e4, 1.8e6, 2.0e8, 2.9e9"}}, "sites_and_saddles_in_r²SCAN+rVV10": {"lowest site": {"place": "a fourfold hollow", "nearest_neighbours_A": "4 Cu at 1.94, 1 Cu at 2.22", "height_over_the_clean_slab's_outermost_atom_A": 0.52, "most_displaced_atom_of_the_slab": "Cu, by 0.14 Å", "adatom's_Bader_charge_e": -0.22, "adatom's_Hirshfeld_moment_muB": 0.0, "change_in_the_work_function_eV": 0.2, "atoms_around_the_adatom_A": "B 0.00 0.00 0.00; Cu -1.34 -1.34 -0.44; Cu 1.34 -1.34 -0.43; Cu -1.34 1.34 -0.44; Cu 1.34 1.34 -0.44; Cu 0.00 0.00 -2.22; Cu 2.52 0.00 -2.24; Cu 0.00 2.52 -2.24; Cu 0.00 -2.52 -2.24; Cu -2.52 0.00 -2.24; Cu 3.80 1.26 -0.52; Cu 3.80 -1.26 -0.52; Cu -1.26 -3.80 -0.52; Cu 1.26 -3.80 -0.52; Cu 1.26 3.80 -0.52; Cu -3.80 -1.26 -0.52; Cu -1.26 3.80 -0.52; Cu -3.80 1.26 -0.52"}, "rearranged structure": {"energy_over_the_lowest_site_eV": 0.0, "nearest_neighbours_A": "4 Cu at 1.94, 1 Cu at 2.22", "height_over_the_clean_slab's_outermost_atom_A": 0.52, "most_displaced_atom_of_the_slab": "Cu, by 2.60 Å, with its neighbours 1 B at 1.94, 2 Cu at 2.46, 1 Cu at 2.47, 2 Cu at 2.54, 1 Cu at 2.60, 2 Cu at 2.68 Å", "adatom's_Bader_charge_e": -0.22, "adatom's_Hirshfeld_moment_muB": 0.0, "change_in_the_work_function_eV": 0.2, "atoms_around_the_adatom_A": "B 0.00 0.00 0.00; Cu -1.34 1.34 -0.44; Cu 1.34 -1.34 -0.44; Cu 1.34 1.34 -0.44; Cu -1.34 -1.34 -0.44; Cu 0.00 0.00 -2.22; Cu 0.00 2.52 -2.24; Cu -2.52 0.00 -2.24; Cu 0.00 -2.52 -2.24; Cu 2.52 0.00 -2.24; Cu -1.26 3.80 -0.52; Cu 3.80 1.26 -0.52; Cu -3.80 1.26 -0.52; Cu -1.26 -3.80 -0.52; Cu 1.26 -3.80 -0.52; Cu 1.26 3.80 -0.52; Cu 3.80 -1.26 -0.52; Cu -3.80 -1.26 -0.52"}}, "in_the_other_searches": {"PBEsol": {"lowest site": {"place": "a fourfold hollow", "nearest_neighbours_A": "4 Cu at 1.94, 1 Cu at 2.18", "size_of_the_adatom's_moment_muB": 0.0}}, "RPBE": {"lowest site": {"place": "a fourfold hollow", "nearest_neighbours_A": "4 Cu at 1.98, 1 Cu at 2.20", "size_of_the_adatom's_moment_muB": 0.0}, "saddle of the easiest hop": {"nearest_neighbours_A": "1 Cu at 1.97, 1 Cu at 2.05, 1 Cu at 2.10, 1 Cu at 2.13, 1 Cu at 2.14, 1 Cu at 2.24, 1 Cu at 2.25", "size_of_the_adatom's_moment_muB": 0.0}}}, "clean_surface": {"work_function_eV": {"r²SCAN+rVV10": 4.6, "PBEsol": 4.63, "RPBE": 4.31}, "top_layer's_d_band_centre_from_the_Fermi_level_eV": {"r²SCAN+rVV10": {"Cu": -2.51}}}, "free_atom": {"moment_muB": {"r²SCAN+rVV10": 1.0, "PBEsol": 1.0, "RPBE": 1.0}}, "notes_on_the_results": {"doubts": ["The search in RPBE ended with a site or path that DFT hadn't converged and that might change a barrier."]}, "run_times": ["r²SCAN+rVV10 relaxation of a bulk metal in the DFT code (1 atoms): 8 s on 8 vCPUs (AMD EPYC).", "r²SCAN+rVV10 relaxation of a clean slab (80 atoms): 375 s on 16 vCPUs (AMD EPYC).", "search for sites and paths on the learned potential PET-MAD-S v1.6.0 (81 atoms): 152 s on 8 vCPUs (Intel Xeon).", "r²SCAN+rVV10 single points that steer the search in the DFT code, 4 runs (81 atoms): 36 to 236 s each on 16 vCPUs (AMD EPYC, AMD EPYC 9755, Intel Xeon).", "search for sites and paths on the learned potential PET-MAD-S v1.6.0, corrected to the DFT points so far, 13 runs (81 atoms): 131 to 809 s each on 8 vCPUs (AMD EPYC, Intel Xeon).", "r²SCAN+rVV10 points that settle a minimum, and its search for lower states, in the DFT code, 2 runs (81 atoms): 437 to 1,437 s each on 16 vCPUs (AMD EPYC, Intel Xeon).", "r²SCAN+rVV10 points that settle a saddle, and its search for lower states, in the DFT code, 2 runs (81 atoms): 613 to 846 s each on 16 vCPUs (AMD EPYC, Intel Xeon).", "r²SCAN+rVV10 single point of a clean slab, with the search for lower states, in the DFT code (80 atoms): 395 s on 16 vCPUs (AMD EPYC).", "r²SCAN+rVV10 states of a free atom in the DFT code (1 atoms): 117 s on 8 vCPUs (AMD EPYC).", "PBEsol relaxation of a bulk metal in the DFT code (1 atoms): 7 s on 8 vCPUs (AMD EPYC).", "PBEsol relaxation of a clean slab, 2 runs (80 atoms): 21 to 191 s each on 16 vCPUs (AMD EPYC).", "PBEsol single point of a clean slab, with the search for lower states, in the DFT code (80 atoms): 195 s on 16 vCPUs (AMD EPYC).", "PBEsol states of a free atom in the DFT code (1 atoms): 43 s on 8 vCPUs (AMD EPYC).", "PBEsol points that settle a minimum, and its search for lower states, in the DFT code, 2 runs (81 atoms): 331 to 802 s each on 16 vCPUs (Intel Xeon).", "PBEsol single points that steer the search in the DFT code, 2 runs (81 atoms): 85 to 179 s each on 16 vCPUs (AMD EPYC 9755).", "PBEsol points that settle a saddle, and its search for lower states, in the DFT code, 2 runs (81 atoms): 231 to 235 s each on 16 vCPUs (Intel Xeon).", "RPBE relaxation of a bulk metal in the DFT code (1 atoms): 6 s on 8 vCPUs (AMD EPYC).", "RPBE relaxation of a clean slab, 2 runs (80 atoms): 19 to 221 s each on 16 vCPUs (AMD EPYC).", "RPBE single point of a clean slab, with the search for lower states, in the DFT code (80 atoms): 235 s on 16 vCPUs (AMD EPYC).", "RPBE states of a free atom in the DFT code (1 atoms): 189 s on 8 vCPUs (Intel Xeon).", "RPBE points that settle a minimum, and its search for lower states, in the DFT code, 2 runs (81 atoms): 522 to 789 s each on 16 vCPUs (Intel Xeon).", "RPBE single points that steer the search in the DFT code, 4 runs (81 atoms): 66 to 225 s each on 16 vCPUs (AMD EPYC, AMD EPYC 9755, Intel Xeon).", "RPBE points that settle a saddle, and its search for lower states, in the DFT code, 3 runs (81 atoms): 108 to 878 s each on 16 vCPUs (AMD EPYC, Intel Xeon)."]}